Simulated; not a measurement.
{"formula": "BaMg6Zn2", "space_group": "P4/mmm", "property": "Bader charges", "method": {"name": "r²SCAN, with Bader's analysis of the density", "program": "our DFT code", "known_error": "In our tests on over 100 crystals, our DFT code's and VASP's mean charges of an element differed by 0.01 e in the median, and by about 0.3 e at most, in perchlorates, where our DFT code's match a calculation with all the electrons."}, "notes": ["Sites are numbered by element in the order of the structure's list, and are given only where an element's atoms differ by 0.05 e or more.", "A Bader charge is not an oxidation state: in a salt it's usually smaller, and in an alloy it also counts how the atoms share the space.", "Our own script averages the atoms' charges, and gives any maximum of the density on a bond between two like atoms of a non-metal or metalloid to those atoms.", "Electrons between the atoms, as in an electride, count as an atom's unless the density has a maximum there."], "values": {"mean_charges_e": {"Ba": 1.16, "Mg": 0.42, "Zn": -1.83}, "charges_of_unlike_sites_e": {"Mg1": -0.75, "Mg2": -0.07, "Mg3": 0.83}, "mean_basin_volumes_Å3": {"Ba": 29.4, "Mg": 19.0, "Zn": 38.3}}, "structure": {"cell": {"a": 4.67, "c": 10.091}, "sites": [["Ba", "1a", 0, 0, 0], ["Mg", "1b", 0, 0, 0.5], ["Mg", "1d", 0.5, 0.5, 0.5], ["Mg", "4i", 0, 0.5, 0.2913], ["Zn", "2h", 0.5, 0.5, 0.1313]], "relaxed_in": "r²SCAN", "starting_structure": "a calculated one from the Alexandria database"}, "ground_state": {"method": "r²SCAN", "program": "our DFT code", "energy_above_hull_meV_per_atom": 28, "magnetic_order": "none"}, "run_times": {"this_property": ["Our DFT code, r²SCAN single point with Bader charges (9 atoms, 384 k-points): 29 s on 4 vCPUs (AMD EPYC)."]}}